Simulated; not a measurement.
{"formula": "NaTlFeBr5", "space_group": "C2/c", "property": "Bader charges", "method": {"name": "r²SCAN+U+rVV10 (U = 2.5 eV on Fe), with Bader's analysis of the density", "program": "our DFT code", "known_error": "In our tests on over 100 crystals, our DFT code's and VASP's mean charges of an element differed by 0.01 e in the median, and by about 0.3 e at most, in perchlorates, where our DFT code's match a calculation with all the electrons."}, "notes": ["Sites are numbered by element in the order of the structure's list, and are given only where an element's atoms differ by 0.05 e or more.", "A Bader charge is not an oxidation state: in a salt it's usually smaller, and in an alloy it also counts how the atoms share the space.", "Our own script averages the atoms' charges, and gives any maximum of the density on a bond between two like atoms of a non-metal or metalloid to those atoms.", "The values leave out spin–orbit coupling.", "The remaining notes are on the crystal's structure and ground state.", "In our tests on five chlorides and bromides, the gap in r²SCAN with a U was up to 1.5 eV too narrow.", "r²SCAN+U+rVV10 can choose the wrong magnetic order, or give one to a crystal that really has none."], "structure": {"cell": {"a": 9.514, "b": 12.628, "c": 9.616, "beta": 113.82}, "sites": [["Na", "4a", 0, 0, 0], ["Tl", "4e", 0, 0.3311, 0.25], ["Fe", "4e", 0, 0.6728, 0.25], ["Br", "4e", 0, 0.0946, 0.25], ["Br", "8f", 0.1253, 0.2202, 0.6334], ["Br", "8f", 0.1714, 0.4329, 0.9481]], "relaxed_in": "r²SCAN+U+rVV10 (U = 2.5 eV on Fe)", "starting_structure": "a calculated one from the Alexandria database"}, "values": {"mean_charges_e": {"Na": 0.87, "Tl": 0.73, "Fe": 1.43, "Br": -0.6}, "charges_of_unlike_sites_e": {"Br1": -0.75, "Br2": -0.57, "Br3": -0.57}, "mean_basin_volumes_Å3": {"Na": 9.7, "Tl": 33.5, "Fe": 12.6, "Br": 41.6}}, "ground_state": {"method": "r²SCAN+U+rVV10", "program": "our DFT code", "energy_above_hull_meV_per_atom": 63, "magnetic_order": "antiferromagnetic"}, "run_times": {"this_property": ["Our DFT code, r²SCAN+U+rVV10 single point with Bader charges (32 atoms, 48 k-points, spin-polarised): 2.1 min on 16 vCPUs (Intel Xeon)."]}}